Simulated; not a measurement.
{"formula": "TbErAg2S4", "space_group": "Cmm2", "property": "relaxed structure and formation energy", "method": {"name": "r²SCAN", "program": "our DFT code", "known_error": "On compounds of trivalent lanthanides with 4f in the core in our tests, it missed measured volumes by 1.5% and five formation enthalpies by 0.1 eV per atom on average. Its competing phases and elements may have used any of our builds. Put on one zero, their energies agreed within 0.13 meV per atom in nine of ten, but about one magnetic run in fifty ended in another state."}, "notes": ["A learned potential took the relaxation's first steps, and DFT finished it. No distortion of lower symmetry was looked for, except any that an order of spins or orbitals brings, so the crystal may be unstable against one.", "The hull is built from a list of measured and predicted phases of these elements, in the same method. Most of those were relaxed by a learned potential and then loosely by DFT, which in a few left the potential's cell as it was.", "A label such as S1 counts that element's sites, in the structure's order.", "Our list of phases has no other structure of this formula, so none was compared.", "Tb and Er are calculated as trivalent, with their 4f electrons held in the core, so those moments and levels are left out. Their PAW files are pslibrary's, regenerated with an added f projector that was set by agreement with VASP.", "Holding 4f in the core leaves false steps in formation energy from one lanthanide to the next. The energy above the hull mostly cancels these steps. A frozen 4f shell overstates the lanthanides' contraction. In our r²SCAN tests against measured cells, insulators' volumes were typically 2% too large with Pr or Nd and 1 to 2% too small with Dy to Tm, against 0.5% too large with Y, La or Lu.", "r²SCAN puts Cu's and Ag's filled d levels too high, so such a compound's gap is typically 0.6 to 1.1 eV too narrow, and can close."], "structure": {"cell": {"a": 9.223, "b": 9.229, "c": 4.075}, "sites": [["Ag", "4c", 0.25, 0.25, 0], ["Tb", "2a", 0, 0, 0.2271], ["Er", "2b", 0, 0.5, 0.77], ["S", "4d", 0.2029, 0, 0.73], ["S", "4e", 0, 0.3019, 0.2662]], "relaxed_in": "r²SCAN", "before_relaxation": {"source": "a calculated one from the Open Quantum Materials Database", "space_group": "Cmm2", "cell": {"a": 9.235, "b": 9.251, "c": 4.112}, "sites": [["Ag", "4c", 0.25, 0.25, 0], ["Tb", "2a", 0, 0, 0.2254], ["Er", "2b", 0, 0.5, 0.7748], ["S", "4d", 0.2025, 0, 0.7309], ["S", "4e", 0, 0.302, 0.269]]}}, "values": {"formation_energy_eV_per_atom": -1.565, "energy_above_hull_meV_per_atom": 2, "band_gap_eV": 1.63, "gap_is_direct": true, "least_direct_gap_eV": 1.63, "density_g_per_cm3": 6.42, "volume_Å3_per_atom": 21.68, "magnetic_order_without_4f_moments": "none", "dimensions_of_bonding": 3, "is_polar": true, "nearest_neighbours_Å": {"Ag–S": 2.59, "Er–S": 2.73, "Tb–S": 2.76}, "neighbours": {"Ag": "4 S at 2.59 Å, 2 Tb at 3.39 Å and 2 Er at 3.39 Å", "Tb": "6 S (2 at 2.76, 2 at 2.78 and 2 at 2.79 Å) and 4 Ag at 3.39 Å [TbS₆ octahedron, angles 85 to 95°]", "Er": "6 S (2 at 2.73, 2 at 2.74 and 2 at 2.75 Å) and 4 Ag at 3.39 Å [ErS₆ octahedron, angles 83 to 96°]", "S1": "2 Ag at 2.59 Å, 1 Er at 2.74 Å and 2 Tb at 2.76 and 2.78 Å", "S2": "2 Ag at 2.59 Å, 2 Er at 2.73 and 2.75 Å and 1 Tb at 2.79 Å"}, "lowest_mixture_of_other_formulas": [{"formula": "TbAgS2", "space_group": "P-42_1m", "share_of_atoms": 0.5, "formation_energy_eV_per_atom": -1.567, "structure_is_by_analogy": true}, {"formula": "ErAgS2", "space_group": "Pnma", "share_of_atoms": 0.5, "formation_energy_eV_per_atom": -1.567, "structure_is_by_analogy": true}], "energy_above_that_mixture_meV_per_atom": 2}, "notes_on_the_results": {"notes": ["Through its 4 S, Ag shares edges with 2 Tb and 2 Er, and corners with 4 Ag (Ag–S–Ag 126°), 2 Tb and 2 Er. Through its 6 S, Tb shares edges with 4 Ag and 2 Tb, and corners with 4 Ag and 8 Er. Through its 6 S, Er shares edges with 4 Ag and 2 Er, and corners with 4 Ag and 8 Tb.", "The formation energy is relative to fcc Ag, hcp Tb (taken without spin, though weak 5d moments would lower that metal by about 20 meV per atom in r²SCAN with 4f frozen), hcp Er (taken without spin, though weak 5d moments would lower that metal by about 20 meV per atom in r²SCAN with 4f frozen) and orthorhombic S₈.", "No moments survive from a start with parallel spins.", "The band gap is direct, at Γ."]}, "run_times": {"relaxation_and_ground_state": ["The learned potential PET-OMat, first guess at the structure, which DFT may not use (8 atoms): 9 s on 4 vCPUs (AMD EPYC).", "Our DFT code, r²SCAN single point, 2 runs (8 atoms): 18 s (216 k-points) and 19 s (54 k-points, spin-polarised) on 4 vCPUs (Intel Xeon).", "Our DFT code, r²SCAN relaxation (8 atoms, 54 k-points, 5 steps): 14 s on 4 vCPUs (Intel Xeon).", "Our DFT code, r²SCAN single point with band energies, 2 runs (8 atoms, 48 k-points): 10 s (bands at 18 k-points) and 18 s (bands at 85 k-points) on 4 vCPUs (Intel Xeon).", "Together these used 5.9 vCPU-minutes."]}}